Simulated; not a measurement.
{"material": "amorphous SiO₂/largely crystalline HfO₂ with an oxide layer of 75% Ag and 25% Mo", "family": "dipole layers between amorphous silica and largely crystalline hafnia", "design": {"dopant": "Mo", "codopant": "Ag", "share": 75}, "added_cations_1e14_per_cm2": {"Ag": 5.44, "Mo": 1.81}, "method": "Learned potentials made this structure. NEP89 quenched the two films, and PET-MAD relaxed them, and then, with every mass set to 25 u, melted the middle of the stack at 5000 K, held it at 3200 K for 4.5 ps, cooled it to 1400 K in 9 ps and then to 100 K, and relaxed it. r²SCAN at 500 eV (PAW, Γ point, dipole correction) then relaxed it for up to 12 steps, towards 0.12 eV/Å. Atoms tagged 0 stayed where the potentials put them, and those tagged 2 moved as one body. The undoped stacks' and crystalline oxides' values were calculated beforehand in the DFT code, with the same PAW files. A threshold shift is the vacuum step of a blank, which is the same stack with a layer of HfO₂, less this stack's.", "check_against_measurements": "This method missed its check: for six elements, differences between mean shifts were 0.32 V off, where 0.25 was allowed and predicting no change gives 0.44. That supports a large change's direction, and not its size. The other quantities are unchecked. No measured shift was compared for Ag. No measured shift was compared for Mo.", "limits": "There is no silicon channel, gate metal or fixed charge, and the layer was put at the interface by hand. The potentials have no explicit long-range electrostatics. PET-MAD's energies favour large dipoles more than r²SCAN's do, so it probably exaggerates differences between layers. The slab's free faces can set its gap. The melt's height is fixed by an assumed volume for each oxide, which the added thickness mostly repeats.", "note": "This is one small glass. Its step scatters from glass to glass by 0.6 to 1.2 V, depending on the layer, so only the mean of many is a prediction. A state's shares are as the DFT code divides it among the atoms, and another division would give other shares.", "zero_of_the_shifts": "The blank only adds HfO₂ to HfO₂, which should shift nothing, yet its vacuum step lies 0.26 ± 0.05 V from that of the stack with no layer, for an unknown cause. So the zero of these shifts is unsure by about that much, and those from the blank were mostly more negative than the measured ones.", "threshold_shift_of_all_cells_V": {"mean": -0.892, "standard_error": 0.084, "cells": 124, "mean_from_the_stack_with_no_layer": -0.617}, "r2SCAN": {"vacuum_step_hafnia_less_silica_eV": 1.954, "slab_gap_eV": 0.901, "highest_filled_state_shares": {"Si": 0.0, "O": 0.38, "Hf": 0.02, "Mo": 0.02, "Ag": 0.57}, "lowest_empty_state_shares": {"Si": 0.09, "O": 0.51, "Hf": 0.0, "Mo": 0.0, "Ag": 0.4}, "threshold_shift_V": -3.795, "largest_force_left_eV_per_angstrom": 1.09, "dopants": {"Ag": {"effective_coordination_number": 3.17, "oxygen_bond_angstrom": 2.31, "share_of_its_oxygens_on_Si": 0.55, "share_of_its_oxygens_on_Hf": 0.35}, "Mo": {"effective_coordination_number": 3.84, "oxygen_bond_angstrom": 1.778, "share_of_its_oxygens_on_Si": 0.0, "share_of_its_oxygens_on_Hf": 0.62}}, "Si_O_Si_bridges": 46, "oxygens_on_one_Si": 4, "O_O_bonds": 0}, "structure_from_the_learned_potentials": {"cell_angstrom": [10.5, 10.5, 29.0], "elements": "Si O O O O Si Si O O O Si O Si O O Si Si O Si Si O O O O O O O Si O O Si O O O O O O O Si O Si Si O O Si O Si O O O O Si O O O O Si O O O Si O O Si O O Si O O Si Si Si O O O O Hf O O Hf Hf O O O O O Hf O O O O O Hf O O O Hf O O O O O O Hf O O Hf Hf Hf O O O O O Hf O O Hf Hf Hf O O Hf O O Hf O O O O Hf Hf O O Hf O Hf O Hf Hf O Hf Hf O Mo O Ag Ag O O O O O Ag Ag Ag Mo O Ag O O", "tags": "11111010010010001101010101001101001111001001101010010010000111100101101111211121121112111212112221221111212212122111111222222121212211222212222211111111111111111", "positions_angstrom": [[7.792, 1.442, 12.261], [6.776, 7.246, 11.537], [2.384, 8.535, 10.76], [0.276, 9.296, 11.864], [8.685, 3.79, 10.363], [1.683, 9.349, 5.783], [9.062, 7.176, 9.38], [3.358, 4.165, 8.379], [4.925, 0.256, 5.541], [8.396, 8.503, 9.822], [9.61, 0.079, 5.967], [5.833, 0.377, 8.007], [3.158, 1.899, 11.335], [0.012, 7.313, 8.659], [5.95, 8.423, 5.211], [5.747, 9.278, 8.277], [7.452, 2.918, 9.643], [2.513, 3.345, 11.733], [7.364, 8.308, 6.055], [5.242, 0.616, 13.133], [2.105, 6.207, 7.626], [0.14, 4.351, 12.12], [8.967, 1.576, 5.789], [9.087, 1.902, 15.568], [4.511, 8.769, 7.332], [5.499, 8.854, 9.821], [7.072, 8.589, 7.639], [4.584, 9.181, 5.738], [7.182, 1.754, 10.759], [2.21, 0.623, 11.722], [1.116, 0.447, 8.088], [4.528, 1.67, 12.106], [8.209, 4.13, 6.48], [3.106, 8.949, 5.06], [8.182, 5.263, 12.663], [2.226, 6.05, 12.026], [6.22, 3.703, 9.12], [5.721, 9.77, 12.293], [8.014, 2.541, 6.711], [8.266, 6.064, 8.38], [8.267, 6.765, 12.014], [0.682, 6.831, 7.255], [0.907, 7.991, 6.176], [8.81, 7.947, 12.947], [5.669, 8.444, 11.404], [1.533, 2.036, 8.073], [9.456, 9.432, 12.771], [8.243, 2.182, 8.283], [1.441, 4.927, 9.884], [2.145, 10.183, 7.095], [6.48, 2.259, 6.304], [1.492, 9.852, 11.02], [10.131, 0.107, 7.525], [10.202, 5.732, 6.599], [6.684, 1.32, 13.422], [7.892, 6.78, 5.886], [8.597, 5.654, 6.83], [3.987, 2.076, 7.113], [8.492, 9.428, 5.648], [9.277, 6.382, 10.789], [1.578, 4.65, 11.521], [3.614, 6.431, 9.845], [8.524, 0.026, 12.004], [5.31, 1.259, 6.745], [0.48, 10.253, 5.089], [3.425, 1.895, 9.731], [3.064, 2.584, 8.311], [1.045, 10.412, 9.574], [4.402, 7.616, 12.005], [2.675, 5.5, 8.946], [3.086, 7.172, 11.238], [9.061, 4.075, 11.966], [5.406, 0.218, 18.218], [2.035, 10.167, 18.502], [1.97, 9.289, 22.126], [8.69, 8.472, 19.221], [7.206, 9.66, 18.49], [8.501, 5.784, 18.031], [8.968, 9.289, 22.125], [3.894, 9.316, 18.633], [1.931, 6.277, 19.779], [3.72, 8.963, 23.939], [0.517, 7.565, 19.167], [10.125, 4.578, 15.623], [7.333, 4.182, 16.247], [1.965, 1.316, 21.925], [7.077, 4.27, 18.518], [0.158, 5.363, 20.343], [3.743, 5.251, 20.297], [5.469, 4.037, 22.125], [3.862, 4.74, 16.241], [8.97, 4.041, 22.128], [5.248, 6.62, 19.868], [3.721, 2.668, 20.009], [3.718, 1.27, 23.879], [0.218, 6.522, 23.89], [3.72, 10.402, 22.408], [2.611, 2.285, 17.789], [7.219, 6.521, 23.884], [1.97, 4.041, 22.123], [8.972, 3.184, 18.111], [7.313, 2.818, 19.989], [3.846, 0.114, 20.283], [5.5, 1.618, 19.785], [0.222, 3.711, 23.938], [7.198, 0.249, 20.236], [5.468, 7.817, 23.515], [0.218, 10.404, 22.409], [9.14, 6.561, 19.705], [7.218, 3.711, 23.94], [7.186, 5.613, 20.235], [0.218, 8.965, 23.938], [8.966, 1.317, 21.928], [5.398, 5.482, 18.258], [3.684, 3.941, 18.269], [5.618, 6.752, 15.247], [0.423, 2.56, 19.789], [0.094, 9.413, 18.66], [9.143, 1.758, 19.813], [8.968, 7.817, 23.516], [8.97, 6.568, 21.931], [3.72, 6.521, 23.887], [5.468, 2.566, 23.514], [5.466, 1.316, 21.928], [0.218, 1.271, 23.881], [2.077, 1.478, 19.663], [7.217, 8.962, 23.939], [2.168, 5.223, 18.204], [5.466, 6.564, 21.931], [9.775, 10.004, 14.191], [8.969, 2.566, 23.514], [1.968, 7.818, 23.519], [9.003, 0.446, 18.178], [7.561, 9.374, 16.494], [0.219, 5.156, 22.416], [5.47, 9.288, 22.123], [3.72, 5.155, 22.414], [7.22, 1.27, 23.886], [9.151, 10.408, 16.005], [7.219, 5.153, 22.413], [1.968, 6.568, 21.934], [1.969, 2.566, 23.511], [7.22, 10.404, 22.412], [3.719, 3.712, 23.939], [8.977, 3.536, 16.311], [2.89, 6.901, 14.641], [8.501, 0.053, 9.375], [3.499, 1.314, 16.134], [3.762, 7.884, 17.109], [5.555, 2.929, 18.179], [5.839, 8.297, 18.993], [3.455, 7.755, 19.821], [8.759, 2.664, 12.688], [7.497, 7.018, 16.436], [6.031, 5.732, 9.794], [3.267, 9.005, 14.518], [4.034, 6.491, 15.909], [4.332, 0.342, 14.4], [10.335, 3.681, 8.678], [0.123, 0.116, 20.297], [0.109, 9.386, 16.704]]}, "structure_after_r2SCAN": {"cell_angstrom": [10.5, 10.5, 29.0], "elements": "Si O O O O Si Si O O O Si O Si O O Si Si O Si Si O O O O O O O Si O O Si O O O O O O O Si O Si Si O O Si O Si O O O O Si O O O O Si O O O Si O O Si O O Si O O Si Si Si O O O O Hf O O Hf Hf O O O O O Hf O O O O O Hf O O O Hf O O O O O O Hf O O Hf Hf Hf O O O O O Hf O O Hf Hf Hf O O Hf O O Hf O O O O Hf Hf O O Hf O Hf O Hf Hf O Hf Hf O Mo O Ag Ag O O O O O Ag Ag Ag Mo O Ag O O", "tags": "11111010010010001101010101001101001111001001101010010010000111100101101111211121121112111212112221221111212212122111111222222121212211222212222211111111111111111", "positions_angstrom": [[7.936, 1.397, 12.449], [6.896, 7.252, 11.617], [2.504, 8.603, 10.82], [0.213, 9.258, 11.672], [8.82, 3.713, 10.427], [1.683, 9.349, 5.783], [9.057, 7.161, 9.389], [3.358, 4.165, 8.379], [4.925, 0.256, 5.541], [8.351, 8.482, 9.785], [9.61, 0.079, 5.967], [5.833, 0.377, 8.007], [3.175, 1.901, 11.337], [0.012, 7.313, 8.659], [5.95, 8.423, 5.211], [5.747, 9.278, 8.277], [7.589, 2.801, 9.75], [2.63, 3.398, 11.719], [7.364, 8.308, 6.055], [5.302, 0.582, 13.121], [2.105, 6.207, 7.626], [0.24, 4.355, 12.178], [8.967, 1.576, 5.789], [10.996, 1.7, 15.703], [4.511, 8.769, 7.332], [5.543, 8.844, 9.818], [7.072, 8.589, 7.639], [4.584, 9.181, 5.738], [7.526, 1.552, 10.818], [2.136, 0.693, 11.714], [1.116, 0.447, 8.088], [4.552, 1.581, 12.05], [8.209, 4.13, 6.48], [3.106, 8.949, 5.06], [8.275, 5.241, 12.678], [2.275, 6.11, 12.035], [6.269, 3.568, 9.457], [5.872, 9.774, 12.262], [8.014, 2.541, 6.711], [8.266, 6.064, 8.38], [8.39, 6.762, 12.09], [0.682, 6.831, 7.255], [0.907, 7.991, 6.176], [8.997, 7.872, 13.052], [5.783, 8.443, 11.399], [1.533, 2.036, 8.073], [9.737, 9.326, 12.997], [8.243, 2.182, 8.283], [1.465, 4.938, 9.913], [2.145, 10.183, 7.095], [6.48, 2.259, 6.304], [1.527, 9.864, 11.026], [10.131, 0.107, 7.525], [10.202, 5.732, 6.599], [6.665, 1.434, 13.416], [7.892, 6.78, 5.886], [8.597, 5.654, 6.83], [3.987, 2.076, 7.113], [8.492, 9.428, 5.648], [9.333, 6.401, 10.8], [1.661, 4.682, 11.554], [3.617, 6.442, 9.823], [8.692, -0.007, 12.562], [5.31, 1.259, 6.745], [0.48, 10.253, 5.089], [3.42, 1.887, 9.723], [3.064, 2.584, 8.311], [1.101, 10.377, 9.55], [4.525, 7.567, 11.954], [2.675, 5.5, 8.946], [3.167, 7.2, 11.226], [9.168, 4.04, 12.037], [7.388, 0.075, 18.526], [3.99, 10.068, 18.717], [3.955, 9.133, 22.392], [10.689, 8.313, 19.478], [9.17, 9.483, 18.799], [10.5, 5.599, 18.308], [10.954, 9.133, 22.39], [5.868, 9.171, 18.893], [3.945, 6.215, 20.031], [5.706, 8.807, 24.204], [2.515, 7.449, 19.357], [12.139, 4.3, 15.864], [9.346, 4.03, 16.451], [3.951, 1.161, 22.19], [9.077, 4.124, 18.791], [2.199, 5.249, 20.57], [5.701, 5.086, 20.538], [7.454, 3.882, 22.39], [5.857, 4.38, 16.516], [10.955, 3.885, 22.393], [7.225, 6.455, 20.142], [5.677, 2.497, 20.257], [5.704, 1.114, 24.144], [2.203, 6.366, 24.155], [5.706, 10.246, 22.674], [4.376, 2.288, 18.127], [9.205, 6.365, 24.15], [3.956, 3.885, 22.388], [10.939, 2.946, 18.326], [9.294, 2.663, 20.246], [5.785, -0.028, 20.558], [7.455, 1.463, 20.064], [2.207, 3.555, 24.203], [9.203, 0.099, 20.515], [7.454, 7.661, 23.78], [2.204, 10.248, 22.674], [11.134, 6.417, 19.966], [9.203, 3.556, 24.205], [9.174, 5.452, 20.496], [2.204, 8.809, 24.203], [10.952, 1.162, 22.193], [7.416, 5.351, 18.504], [5.687, 3.781, 18.531], [7.198, 6.614, 15.6], [2.339, 2.4, 20.155], [2.068, 9.29, 18.833], [11.085, 1.564, 20.093], [10.954, 7.662, 23.781], [10.956, 6.413, 22.196], [5.706, 6.365, 24.152], [7.454, 2.41, 23.78], [7.452, 1.16, 22.194], [2.204, 1.115, 24.146], [4.007, 1.329, 19.975], [9.203, 8.806, 24.204], [4.52, 5.49, 18.283], [7.452, 6.408, 22.196], [10.588, 9.616, 14.306], [10.954, 2.41, 23.779], [3.954, 7.662, 23.784], [10.958, 0.253, 18.39], [9.434, 9.175, 16.821], [2.205, 5.0, 22.681], [7.455, 9.132, 22.388], [5.705, 4.999, 22.679], [9.205, 1.114, 24.151], [10.952, 10.21, 16.216], [9.205, 4.997, 22.678], [3.953, 6.413, 22.199], [3.955, 2.41, 23.776], [9.206, 10.248, 22.677], [5.704, 3.556, 24.204], [10.947, 3.309, 16.541], [4.447, 6.497, 15.216], [8.789, 0.008, 9.641], [4.352, 1.32, 16.259], [5.584, 7.868, 17.372], [7.509, 2.804, 18.469], [7.8, 8.124, 19.261], [5.452, 7.633, 20.136], [8.875, 2.661, 12.802], [9.141, 6.745, 16.749], [6.051, 5.396, 10.514], [4.058, 8.734, 15.412], [5.691, 6.196, 16.385], [4.413, 0.227, 14.362], [10.353, 3.769, 8.665], [2.093, -0.082, 20.519], [2.029, 9.266, 16.787]]}, "run_times": ["melt and quench of 2 cells with the learned potential PET-MAD, 64 runs (161 atoms): 1,907 to 6,423 s each on 4 vCPUs (AMD EPYC, Intel Xeon).", "r²SCAN relaxation, 124 runs (161 atoms): 119 to 1,151 s each on 16 vCPUs (AMD EPYC, Intel Xeon).", "HSE06 single point, 4 runs (161 atoms): 482 to 932 s each on 16 vCPUs (AMD EPYC, Intel Xeon)."]}